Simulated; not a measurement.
{"formula": "ScVO4", "space_group": "C2/m", "property": "spin–orbit splittings at the band edges", "method": {"name": "r²SCAN with spin–orbit coupling", "program": "dft", "known_error": "In our tests on 11 semiconductors with no atom heavier than tellurium, r²SCAN's split-off energies were typically 5% under the measured ones (in Carrier and Wei, arXiv:cond-mat/0403409), while its gaps are usually too narrow, and its spin splittings have had only one test against measurement (Sakano et al., arXiv:1205.3005)."}, "notes": ["The bands, and so the gap, were made self-consistent with spin–orbit coupling, with no atom moved.", "The crystal has an inversion, which with time reversal keeps every level twofold, so no band's spins are split.", "Coordinates of k are in the reciprocal axes of the conventional cell.", "The remaining notes are on the crystal's structure and ground state.", "In our tests on thirteen oxides of pentavalent V, the gap in r²SCAN was from 13% narrower than the measured one to 30% wider, and more often wider."], "structure": {"cell": {"a": 12.41, "b": 3.727, "c": 6.857, "beta": 106.18}, "sites": [["Sc", "4i", 0.2007, 0, 0.301], ["V", "4i", 0.1008, 0, 0.7363], ["O", "4i", 0.0404, 0, 0.3367], ["O", "4i", 0.1392, 0, 0.9871], ["O", "4i", 0.2408, 0, 0.6367], ["O", "4i", 0.3753, 0, 0.2975]], "relaxed_in": "r²SCAN", "starting_structure": "a calculated one from the Open Quantum Materials Database"}, "values": {"r²SCAN_gap_without_the_coupling_eV": 2.71, "r²SCAN_gap_with_the_coupling_eV": 2.71, "valence_top_at": "near k = (0, 0.36, 0)", "conduction_bottom_at": "zone-boundary point k = (0, 0, 0.5)", "valence_spin_splitting_meV": 0, "valence_spin_splitting_coefficient_α_eV_Å": 0, "conduction_spin_splitting_meV": 0, "conduction_spin_splitting_coefficient_α_eV_Å": 0}, "measured": ["Measured on ScVO4 (I41/amd): optical gap 3.49 eV (77 K, lowest band of the luminescence excitation spectrum)."], "ground_state": {"method": "r²SCAN", "program": "dft", "energy_above_hull_meV_per_atom": 88, "magnetic_order": "none"}, "notes_on_the_results": {"notes": ["Without the coupling, neither edge is a threefold level that lies clear of the other bands, so no split-off energy is given.", "The remaining notes are on the crystal's structure and ground state.", "The crystal lies 88 meV per atom above another structure of this formula, a measured one (COD 4501809) in space group I4_1/amd."]}, "run_times": {"this_property": ["r²SCAN+SOC single point with band energies (12 atoms, 72 k-points, with a search for the band edges over many further k-points): 11 s on 16 vCPUs (AMD EPYC)."]}}